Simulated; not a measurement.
{"series": "On FeF₃(01-12) at its fivefold site, one Fe atom takes one hfac after another", "what_changes": "their number", "about": "These values are gathered from the members' own records, and the series may have further members that aren't given here. A pair of members is compared in the methods that have both. The methods disagree on it if two put it in opposite orders, each by more than any stated margin, and it's otherwise too close to tell if one is within that margin. Signs are counted likewise. A percentage is null where the mean size is within the margin. Agreement between methods doesn't show that they're right.", "quantities": [{"quantity": "the energy to take up the last ligand from its acid, in eV", "methods_and_checks": ["A model of a step in thermal atomic layer etching. Materials and reagents are varied systematically, so this pair needn't be a known or workable etch. Each value is the energy of its equation's right side less the left, so a large positive one is a very unfavourable step. What isn't in square brackets is a gas. Each gas is the one written molecule, though some would condense or form dimers, as those of Al and Ga do strongly. Plane-wave PAW DFT, with no zero-point terms. Learned potentials proposed the structures, r²SCAN+rVV10 converged them, and any other method is a single point on those. RPBE has no dispersion term, so can put a state that dispersion binds, as it does a large adsorbed molecule, far too high. This sort missed our check against the temperatures at which chlorosilanes and TiCl₄ begin to etch fluoride powders, which tests only an order. Over 17 cases, the energy of an atom's whole removal from one flat face in r²SCAN+rVV10 put 28 of 38 like pairs (74%) in the measured order, where the mark was 75% and chance gives 50%. Those cases rest on seven slabs, and no other ligand or sort of surface was tested. With two or more ligands on the atom, one search alone can miss a far lower form. "], "members": [{"member": "1", "note": "[surface] + Hhfac → [Fe with 1 hfac] + HF. hfac is hexafluoroacetylacetonate. HSE06-D3(BJ) is less sure here.", "r²SCAN+rVV10": -0.93, "HSE06-D3(BJ)": -0.44, "rev-vdW-DF2": -0.51, "RPBE": 0.76, "ωB97M-V": -0.9}, {"member": "2", "note": "[Fe with 1 hfac] + Hhfac → [Fe with 2 hfac] + HF. hfac is hexafluoroacetylacetonate. By a learned potential, the surface with 2 hfac on its Fe atom and 2 F fewer is metastable by about 1.4 eV. HSE06-D3(BJ) is less sure here.", "r²SCAN+rVV10": 0.46, "HSE06-D3(BJ)": 0.79, "rev-vdW-DF2": 0.64, "ωB97M-V": 0.47}, {"member": "3", "note": "[Fe with 2 hfac] + Hhfac → [Fe with 3 hfac] + HF. hfac is hexafluoroacetylacetonate. By a learned potential, the surface with 2 hfac on its Fe atom and 2 F fewer is metastable by about 1.4 eV. HSE06-D3(BJ) is less sure here. Its own record lists a doubt.", "r²SCAN+rVV10": 0.82, "rev-vdW-DF2": 0.8, "ωB97M-V": 0.87}]}, {"quantity": "the energy for the atom to leave with its ligands, in eV", "methods_and_checks": ["A model of a step in thermal atomic layer etching. Materials and reagents are varied systematically, so this pair needn't be a known or workable etch. Each value is the energy of its equation's right side less the left, so a large positive one is a very unfavourable step. What isn't in square brackets is a gas. Each gas is the one written molecule, though some would condense or form dimers, as those of Al and Ga do strongly. Plane-wave PAW DFT, with no zero-point terms. Learned potentials proposed the structures, r²SCAN+rVV10 converged them, and any other method is a single point on those. RPBE has no dispersion term, so can put a state that dispersion binds, as it does a large adsorbed molecule, far too high. This sort missed our check against the temperatures at which chlorosilanes and TiCl₄ begin to etch fluoride powders, which tests only an order. Over 17 cases, the energy of an atom's whole removal from one flat face in r²SCAN+rVV10 put 28 of 38 like pairs (74%) in the measured order, where the mark was 75% and chance gives 50%. Those cases rest on seven slabs, and no other ligand or sort of surface was tested. With two or more ligands on the atom, one search alone can miss a far lower form. "], "members": [{"member": "1", "note": "[Fe with 1 hfac] → [vacancy] + FeF₂(hfac). In r²SCAN+rVV10 the vacancy can heal by 0.5 eV. HSE06-D3(BJ) is less sure here.", "r²SCAN+rVV10": 4.98, "HSE06-D3(BJ)": 3.99, "rev-vdW-DF2": 3.7, "RPBE": 1.26, "ωB97M-V": 4.95}, {"member": "2", "note": "[Fe with 2 hfac] → [vacancy] + FeF(hfac)₂. By a learned potential, the surface with 2 hfac on its Fe atom and 2 F fewer is metastable by about 1.4 eV. In r²SCAN+rVV10 the vacancy can heal by 0.5 eV. HSE06-D3(BJ) is less sure here.", "r²SCAN+rVV10": 4.13, "HSE06-D3(BJ)": 2.85, "rev-vdW-DF2": 2.78, "ωB97M-V": 4.09}, {"member": "3", "note": "[Fe with 3 hfac] → [vacancy] + Fe(hfac)₃. In r²SCAN+rVV10 another spin of Fe(hfac)₃ lies within 0.3 eV, which the other methods didn't calculate and may prefer. In r²SCAN+rVV10 the vacancy can heal by 0.5 eV. HSE06-D3(BJ) is less sure here. Its own record lists a doubt.", "r²SCAN+rVV10": 2.91, "rev-vdW-DF2": 1.72, "ωB97M-V": 2.79}]}, {"quantity": "the energy of the whole removal from this site, in eV", "methods_and_checks": ["A model of a step in thermal atomic layer etching. Materials and reagents are varied systematically, so this pair needn't be a known or workable etch. Each value is the energy of its equation's right side less the left, so a large positive one is a very unfavourable step. What isn't in square brackets is a gas. Each gas is the one written molecule, though some would condense or form dimers, as those of Al and Ga do strongly. Plane-wave PAW DFT, with no zero-point terms. Learned potentials proposed the structures, r²SCAN+rVV10 converged them, and any other method is a single point on those. RPBE has no dispersion term, so can put a state that dispersion binds, as it does a large adsorbed molecule, far too high. This sort missed our check against the temperatures at which chlorosilanes and TiCl₄ begin to etch fluoride powders, which tests only an order. Over 17 cases, the energy of an atom's whole removal from one flat face in r²SCAN+rVV10 put 28 of 38 like pairs (74%) in the measured order, where the mark was 75% and chance gives 50%. Those cases rest on seven slabs, and no other ligand or sort of surface was tested. With two or more ligands on the atom, one search alone can miss a far lower form. "], "members": [{"member": "1", "note": "[surface] + Hhfac → [vacancy] + FeF₂(hfac) + HF. In r²SCAN+rVV10 the vacancy can heal by 0.5 eV. HSE06-D3(BJ) is less sure here.", "r²SCAN+rVV10": 4.05, "HSE06-D3(BJ)": 3.55, "rev-vdW-DF2": 3.19, "RPBE": 2.02, "ωB97M-V": 4.05}, {"member": "2", "note": "[surface] + 2 Hhfac → [vacancy] + FeF(hfac)₂ + 2 HF. In r²SCAN+rVV10 the vacancy can heal by 0.5 eV. HSE06-D3(BJ) is less sure here.", "r²SCAN+rVV10": 3.66, "HSE06-D3(BJ)": 3.2, "rev-vdW-DF2": 2.91, "RPBE": 1.96, "ωB97M-V": 3.66}, {"member": "3", "note": "[surface] + 3 Hhfac → [vacancy] + Fe(hfac)₃ + 3 HF. In r²SCAN+rVV10 another spin of Fe(hfac)₃ lies within 0.3 eV, which the other methods didn't calculate and may prefer. In r²SCAN+rVV10 the vacancy can heal by 0.5 eV. HSE06-D3(BJ) is less sure here. Its own record lists a doubt.", "r²SCAN+rVV10": 3.26, "HSE06-D3(BJ)": 2.92, "rev-vdW-DF2": 2.65, "RPBE": 2.11, "ωB97M-V": 3.23}], "agreement": {"margin": 0.03, "all methods but RPBE": {"on_each_member's_sign": {"agree": 3, "disagree": 0}, "on_each_pair's_order": {"agree": 3, "disagree": 0}}, "all methods": {"on_each_member's_sign": {"agree": 3, "disagree": 0}, "on_each_pair's_order": {"agree": 1, "disagree": 2}}, "HSE06-D3(BJ) against r²SCAN+rVV10": {"on_each_member's_sign": {"agree": 3, "disagree": 0}, "on_each_pair's_order": {"agree": 3, "disagree": 0}, "mean_difference": -0.433, "mean_absolute_difference_as_percent_of_the_mean_size": 11.9, "mean_absolute_difference_in_changes_between_members_as_percent_of_their_mean_size": 20.3}, "rev-vdW-DF2 against r²SCAN+rVV10": {"on_each_member's_sign": {"agree": 3, "disagree": 0}, "on_each_pair's_order": {"agree": 3, "disagree": 0}, "mean_difference": -0.74, "mean_absolute_difference_as_percent_of_the_mean_size": 20.2, "mean_absolute_difference_in_changes_between_members_as_percent_of_their_mean_size": 31.6}, "ωB97M-V against r²SCAN+rVV10": {"on_each_member's_sign": {"agree": 3, "disagree": 0}, "on_each_pair's_order": {"agree": 3, "disagree": 0}, "mean_difference": -0.01, "mean_absolute_difference_as_percent_of_the_mean_size": 0.3, "mean_absolute_difference_in_changes_between_members_as_percent_of_their_mean_size": 3.8}, "RPBE against r²SCAN+rVV10": {"on_each_member's_sign": {"agree": 3, "disagree": 0}, "on_each_pair's_order": {"agree": 1, "disagree": 2}, "mean_difference": -1.63, "mean_absolute_difference_as_percent_of_the_mean_size": 44.5, "mean_absolute_difference_in_changes_between_members_as_percent_of_their_mean_size": 111.4}}}, {"quantity": "the energy of the whole removal from the bulk crystal, in eV", "methods_and_checks": ["A model of a step in thermal atomic layer etching. Materials and reagents are varied systematically, so this pair needn't be a known or workable etch. Each value is the energy of its equation's right side less the left, so a large positive one is a very unfavourable step. What isn't in square brackets is a gas. Each gas is the one written molecule, though some would condense or form dimers, as those of Al and Ga do strongly. Plane-wave PAW DFT, with no zero-point terms. Learned potentials proposed the structures, r²SCAN+rVV10 converged them, and any other method is a single point on those. RPBE has no dispersion term, so can put a state that dispersion binds, as it does a large adsorbed molecule, far too high. This sort missed our check against the temperatures at which chlorosilanes and TiCl₄ begin to etch fluoride powders, which tests only an order. Over 17 cases, the energy of an atom's whole removal from one flat face in r²SCAN+rVV10 put 28 of 38 like pairs (74%) in the measured order, where the mark was 75% and chance gives 50%. Those cases rest on seven slabs, and no other ligand or sort of surface was tested. With two or more ligands on the atom, one search alone can miss a far lower form. "], "members": [{"member": "1", "note": "[Fe's share of the crystal] + Hhfac → FeF₂(hfac) + HF.", "r²SCAN+rVV10": 2.12, "HSE06-D3(BJ)": 1.78, "rev-vdW-DF2": 1.54, "RPBE": 0.72, "ωB97M-V": 2.1}, {"member": "2", "note": "[Fe's share of the crystal] + 2 Hhfac → FeF(hfac)₂ + 2 HF.", "r²SCAN+rVV10": 1.72, "HSE06-D3(BJ)": 1.42, "rev-vdW-DF2": 1.27, "RPBE": 0.67, "ωB97M-V": 1.71}, {"member": "3", "note": "[Fe's share of the crystal] + 3 Hhfac → Fe(hfac)₃ + 3 HF. In r²SCAN+rVV10 another spin of Fe(hfac)₃ lies within 0.3 eV, which the other methods didn't calculate and may prefer. HSE06-D3(BJ) is less sure here. Its own record lists a doubt.", "r²SCAN+rVV10": 1.32, "HSE06-D3(BJ)": 1.14, "rev-vdW-DF2": 1.01, "RPBE": 0.81, "ωB97M-V": 1.28}], "agreement": {"margin": 0.03, "all methods but RPBE": {"on_each_member's_sign": {"agree": 3, "disagree": 0}, "on_each_pair's_order": {"agree": 3, "disagree": 0}}, "all methods": {"on_each_member's_sign": {"agree": 3, "disagree": 0}, "on_each_pair's_order": {"agree": 1, "disagree": 2}}, "HSE06-D3(BJ) against r²SCAN+rVV10": {"on_each_member's_sign": {"agree": 3, "disagree": 0}, "on_each_pair's_order": {"agree": 3, "disagree": 0}, "mean_difference": -0.273, "mean_absolute_difference_as_percent_of_the_mean_size": 15.9, "mean_absolute_difference_in_changes_between_members_as_percent_of_their_mean_size": 20.0}, "rev-vdW-DF2 against r²SCAN+rVV10": {"on_each_member's_sign": {"agree": 3, "disagree": 0}, "on_each_pair's_order": {"agree": 3, "disagree": 0}, "mean_difference": -0.447, "mean_absolute_difference_as_percent_of_the_mean_size": 26.0, "mean_absolute_difference_in_changes_between_members_as_percent_of_their_mean_size": 33.8}, "ωB97M-V against r²SCAN+rVV10": {"on_each_member's_sign": {"agree": 3, "disagree": 0}, "on_each_pair's_order": {"agree": 3, "disagree": 0}, "mean_difference": -0.0233, "mean_absolute_difference_as_percent_of_the_mean_size": 1.4, "mean_absolute_difference_in_changes_between_members_as_percent_of_their_mean_size": 3.8}, "RPBE against r²SCAN+rVV10": {"on_each_member's_sign": {"agree": 3, "disagree": 0}, "on_each_pair's_order": {"agree": 1, "disagree": 2}, "mean_difference": -0.987, "mean_absolute_difference_as_percent_of_the_mean_size": 57.4, "mean_absolute_difference_in_changes_between_members_as_percent_of_their_mean_size": 111.2}}}]}